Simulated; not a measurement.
{"material": "AlN with Sc on 25% of the cation sites, as a (0001) film at -1% biaxial strain", "wanted": "its permittivity, stiffness and piezoelectric constants", "series": ["AlN with n Sc on cation sites, in a cell of 48 formula units, as a film at -1% strain: the number n changes", "AlN with 12 Sc on cation sites, in a cell of 48 formula units, as a film: the strain changes"], "method": "Plane-wave PAW DFT in our DFT code, at 0 K, in a neutral periodic cell of 48 formula units, Al36Sc12N48, with a smooth cutoff centred at 570 eV (510 in HSE06). Structures were searched with the learned potential PET-MAD, and relaxed on the forces of r²SCAN+rVV10. The cations are in one fixed quasi-random arrangement. The film is a bulk cell with no surfaces, whose plane is held at this strain from the same composition's stress-free wurtzite phase (positive is tensile). Its height is free. Values in r²SCAN, PBEsol and LDA are each relaxed again in that functional, on its own lattice. Gaps are between the last filled and the first empty level on four k-points that include Γ, after a search for lower electronic states, and HSE06's are on the r²SCAN+rVV10 structures. Optical permittivities and Born charges are by perturbation theory, on k-points that our DFT code refines. The ions' harmonic response, the stiffness and the Berry phases are by finite differences on the k-point (¼, ¼, ¼).", "definitions": "Permittivities are relative and at fixed strain, stiffnesses are at fixed field, and piezoelectric constants are the proper ones. All are those of one domain, with no part from moving walls, hopping defects or a change of phase. Axis 3 is c, from a cation to the anion that it bonds along c, and the tensors are averaged about it. d33f = e33/C33 and e31f = e31 − e33·C13/C33 are a clamped film's, kt² = e33²/(e33² + ε₀·ε33·C33), and the sound speed is the longitudinal one at open circuit. Stiffnesses are the slopes of the stress in the strained state, and C13 is that of σ3. The effective polar frequency is that at which one vibration with all the Born charges' strength would give the ions' part of the permittivity. The shifts are means along axis 3, for a field or a strain along it, and linearity is tested only there. Coordinations are Hoppe's effective ones.", "known_errors": ["Mean errors of r²SCAN+rVV10 against measurements at room temperature, with marks that were set beforehand: undoped wurtzites' stiffness, 5% on 15 values (mark 10%); undoped wurtzites' piezoelectric constants, 17% on 6 values (mark 20%); undoped wurtzites' static permittivity, 8% on 5 values (mark 15%); AlScN's stiffness, 5% on 14 values (mark 10%) and 8% on 6 changes with doping (mark 50%); AlScN's piezoelectric constants e, 10% on 11 values (mark 20%) and 22% on 2 changes with doping (mark 50%); AlScN's piezoelectric constants d, 13% on 7 values (mark 30%); d33 in wurtzite alloys other than AlScN, 57% on 4 values (mark 30%), which misses; their gain in d33, 37% on 6 changes with doping (mark 50%); AlN alloys' coupling, 36% on 7 values (mark 30%) and 65% on 2 changes with doping (mark 50%), which misses; AlN alloys' sound speed, 6% on 5 values (mark 7%) and 20% on 3 changes with doping (mark 50%); AlN alloys' static permittivity, 19% on 8 values (mark 20%); wurtzites' optical permittivity, 12% on 11 values (mark 10%) and 37% on 5 changes with doping (mark 50%), which misses.", "For AlN and its alloys alone, the sizes were off by these amounts: static permittivity −35 to +15% (9 values); constants e −13 to +24% (14 values); constants d −22 to +28% (9 values); coupling −4 to +94% (7 values); stiffness −16 to +14% (19 values); optical permittivity −6 to −3% (3 values).", "Most alloys' measured values are films' or resonators', and laboratories differ by up to about half, so that error may not all be the method's. Strained films, GaN's piezoelectric constants and hosts other than AlN, GaN and ZnO weren't checked against measurements.", "Against denser k-meshes, in three alloys, the semilocal permittivities, stiffnesses and e33 moved by 0.2% at most, and the shears' e by under 2%.", "In 8 polar cells VASP, along our DFT code's patterns of shifts, differed on average by 12.6% in the ions' part of ε33, 1.2% in e33 and 0.3% in C33.", "In 12 nitride alloys, the standard deviation between two or three quasi-random arrangements was 0 to 8% in e33, 1 to 12% in d33f and 0 to 5% in ε33."], "phases": {"wurtzite": {"static_permittivity_33": {"r²SCAN+rVV10": 11.41, "r²SCAN": 11.44, "PBEsol": 12.16, "LDA": 11.94}, "static_permittivity_11": {"r²SCAN+rVV10": 8.92, "r²SCAN": 8.95, "PBEsol": 9.46, "LDA": 9.28}, "optical_permittivity_33": {"r²SCAN+rVV10": 4.99, "r²SCAN": 4.97, "PBEsol": 5.45, "LDA": 5.38}, "optical_permittivity_11": {"r²SCAN+rVV10": 4.77, "r²SCAN": 4.75, "PBEsol": 5.18, "LDA": 5.13}, "e33_C_per_m2": {"r²SCAN+rVV10": 1.95, "r²SCAN": 1.88, "PBEsol": 2.03, "LDA": 2.15}, "e31_C_per_m2": {"r²SCAN+rVV10": -0.75, "r²SCAN": -0.72, "PBEsol": -0.77, "LDA": -0.8}, "e15_C_per_m2": {"r²SCAN+rVV10": -0.34, "r²SCAN": -0.32, "PBEsol": -0.35, "LDA": -0.36}, "d33f_pm_per_V": {"r²SCAN+rVV10": 7.1, "r²SCAN": 6.79, "PBEsol": 8.1, "LDA": 8.34}, "e31f_C_per_m2": {"r²SCAN+rVV10": -1.69, "r²SCAN": -1.6, "PBEsol": -1.82, "LDA": -1.96}, "thickness_coupling_kt2_percent": {"r²SCAN+rVV10": 12.0, "r²SCAN": 11.2, "PBEsol": 13.3, "LDA": 14.5}, "C33_GPa": {"r²SCAN+rVV10": 275, "r²SCAN": 276, "PBEsol": 251, "LDA": 258}, "C11_GPa": {"r²SCAN+rVV10": 344, "r²SCAN": 343, "PBEsol": 323, "LDA": 337}, "C12_GPa": {"r²SCAN+rVV10": 159, "r²SCAN": 155, "PBEsol": 154, "LDA": 164}, "C13_GPa": {"r²SCAN+rVV10": 132, "r²SCAN": 129, "PBEsol": 130, "LDA": 138}, "C44_GPa": {"r²SCAN+rVV10": 100, "r²SCAN": 100, "PBEsol": 92, "LDA": 96}, "sound_speed_along_c_km_per_s": {"r²SCAN+rVV10": 9.58, "r²SCAN": 9.59, "PBEsol": 9.24, "LDA": 9.32}, "gap_eV": {"r²SCAN+rVV10": 4.08, "r²SCAN": 4.1, "PBEsol": 3.61, "LDA": 3.58, "HSE06": 4.99}, "lattice_constants_A": {"r²SCAN+rVV10": [3.188, 5.047], "r²SCAN": [3.191, 5.059], "PBEsol": [3.194, 5.045], "LDA": [3.171, 4.997]}, "what_explains_them_in_r²SCAN+rVV10": {"c_over_a": 1.583, "mean_u": 0.3865, "least_and_most_buckling_of_a_column_A": [0.38, 0.65], "volume_per_cation_site_A3": 22.21, "density_g_per_cm3": 3.4, "by_element": {"Al": {"coordination": 4.0, "bond_A": 1.894, "bader_charge_e": 2.5, "born_charge_11_33_e": [2.6, 2.72], "shift_against_N_pm_per_MV_per_cm": 0.23, "shift_against_N_pm_per_percent_of_strain": 0.85}, "Sc": {"coordination": 4.0, "bond_A": 2.063, "bader_charge_e": 1.88, "born_charge_11_33_e": [2.99, 3.21], "shift_against_N_pm_per_MV_per_cm": 0.39, "shift_against_N_pm_per_percent_of_strain": 2.25}, "N": {"coordination": 3.8, "bond_A": 1.922, "bader_charge_e": -2.34, "born_charge_11_33_e": [-2.7, -2.84]}}, "mean_stress_in_the_plane_GPa": -3.6, "effective_polar_frequency_11_33_per_cm": [639, 539], "ions'_part_of_the_permittivity_33": {"linear": 6.43, "between fields of ±1 MV/cm": 6.42}, "with_the_ions_clamped": {"e33_C_per_m2": -0.56, "C33_GPa": 405}, "ions'_part_of_e33_C_per_m2": {"linear": 2.51, "between strains of ±0.5%": 2.52}}}}, "changes": {"from": "AlN with Sc on 25% of the cation sites, as a (0001) film at 0% biaxial strain", "the wurtzite phase's static permittivity along c": {"r²SCAN+rVV10": -0.56, "r²SCAN": -0.54, "PBEsol": -0.64, "LDA": -0.64, "methods_agree_on_the_sign": "yes"}, "the wurtzite phase's e33, in C/m²": {"r²SCAN+rVV10": -0.3, "r²SCAN": -0.29, "PBEsol": -0.34, "LDA": -0.35, "methods_agree_on_the_sign": "yes"}, "the wurtzite phase's d33 with its plane clamped, in pm/V": {"r²SCAN+rVV10": -1.96, "r²SCAN": -1.88, "PBEsol": -2.46, "LDA": -2.52, "methods_agree_on_the_sign": "yes"}, "the wurtzite phase's thickness coupling kt², in %": {"r²SCAN+rVV10": -4.1, "r²SCAN": -3.9, "PBEsol": -4.8, "LDA": -5.1, "methods_agree_on_the_sign": "yes"}, "the wurtzite phase's C33, in GPa": {"r²SCAN+rVV10": 27, "r²SCAN": 25, "PBEsol": 27, "LDA": 28, "methods_agree_on_the_sign": "yes"}}, "r²SCAN+rVV10_structure_of_the_wurtzite_phase": {"cell_A": [[9.564, 0.0, 0.0], [0.0, 11.044, 0.0], [0.0, 0.0, 10.095]], "fractional_positions": {"Al": "0.9989 0.0042 0.9997; 0.1607 0.2519 0.0022; 0.9986 0.1635 0.2508; 0.1616 0.4131 0.2481; 0.9934 0.0017 0.5022; 0.1535 0.2536 0.5004; 0.9945 0.1685 0.7515; 0.1572 0.4158 0.7530; 0.9992 0.4991 0.9981; 0.0017 0.6701 0.2538; 0.1569 0.9198 0.2576; 0.9946 0.4989 0.5040; 0.1561 0.7526 0.5046; 0.9911 0.6644 0.7476; 0.1586 0.9192 0.7467; 0.3292 0.1734 0.2614; 0.5038 0.4099 0.2569; 0.5089 0.2485 0.4981; 0.3323 0.4958 0.0067; 0.5029 0.7483 0.9968; 0.5068 0.9211 0.2579; 0.5101 0.7508 0.5056; 0.5051 0.9135 0.7455; 0.8362 0.2486 0.9990; 0.6703 0.1613 0.2580; 0.6747 0.9977 0.5036; 0.8341 0.2495 0.5040; 0.6752 0.1641 0.7462; 0.8374 0.4163 0.7526; 0.6674 0.5021 0.9975; 0.8373 0.7486 0.9987; 0.8382 0.9187 0.2531; 0.6761 0.5017 0.5058; 0.8343 0.7506 0.5026; 0.6767 0.6704 0.7530; 0.8396 0.9153 0.7485", "Sc": "0.1554 0.7506 0.9937; 0.3309 0.9993 0.0072; 0.5038 0.2535 0.0040; 0.3327 0.9958 0.4843; 0.3278 0.1649 0.7376; 0.5049 0.4173 0.7420; 0.3325 0.6716 0.2450; 0.3277 0.4960 0.4875; 0.3322 0.6690 0.7436; 0.6733 0.9954 0.9941; 0.8365 0.4135 0.2453; 0.6693 0.6705 0.2439", "N": "0.9998 0.0027 0.1899; 0.1620 0.2481 0.1926; 0.9955 0.1644 0.4400; 0.1444 0.4115 0.4335; 0.9972 0.0057 0.6899; 0.1464 0.2570 0.6872; 0.9989 0.1686 0.9411; 0.1645 0.4166 0.9440; 0.0128 0.5101 0.1848; 0.1553 0.7608 0.1981; 0.9968 0.6634 0.4437; 0.1454 0.9121 0.4428; 0.9982 0.5006 0.6929; 0.1472 0.7557 0.6948; 0.9838 0.6554 0.9328; 0.1554 0.9265 0.9331; 0.3314 0.0033 0.2248; 0.5022 0.2438 0.2117; 0.3290 0.1848 0.4517; 0.5187 0.4132 0.4470; 0.3327 0.9825 0.6917; 0.5149 0.2401 0.6849; 0.3227 0.1743 0.9438; 0.4999 0.4290 0.9453; 0.3343 0.4836 0.2016; 0.5007 0.7681 0.1822; 0.3329 0.6834 0.4574; 0.5202 0.9103 0.4432; 0.3175 0.4916 0.6894; 0.5182 0.7516 0.6914; 0.3400 0.6595 0.9565; 0.4986 0.9058 0.9311; 0.6702 0.9996 0.2015; 0.8327 0.2353 0.1872; 0.6726 0.1625 0.4461; 0.8335 0.4144 0.4512; 0.6730 0.9980 0.6950; 0.8342 0.2518 0.6923; 0.6792 0.1710 0.9318; 0.8337 0.4146 0.9465; 0.6553 0.4935 0.1839; 0.8483 0.7583 0.1869; 0.6709 0.6648 0.4494; 0.8352 0.9148 0.4428; 0.6848 0.5092 0.6938; 0.8351 0.7531 0.6901; 0.6707 0.6682 0.9461; 0.8505 0.9083 0.9356"}}, "run_times": ["one phase's search with PET-MAD, and its r²SCAN+rVV10 relaxations in our DFT code (96 atoms): 156 s on 4 vCPUs (AMD EPYC).", "one phase's search with PET-MAD, and its r²SCAN+rVV10 relaxations in our DFT code (96 atoms): 131 s on 8 vCPUs (AMD EPYC).", "one phase's r²SCAN+rVV10 relaxations in our DFT code as a clamped film, with starts and steps from PET-MAD (96 atoms): 142 s on 4 vCPUs (AMD EPYC).", "r²SCAN+rVV10 relaxations and responses to fields and strains, for 1 phase, in our DFT code (96 atoms): 767 s on 8 vCPUs (AMD EPYC).", "the phases relaxed again in r²SCAN, in our DFT code, with steps from PET-MAD (96 atoms): 115 s on 4 vCPUs (AMD EPYC).", "r²SCAN relaxations and responses to fields and strains, for 1 phase, in our DFT code (96 atoms): 524 s on 8 vCPUs (AMD EPYC).", "the phases relaxed again in PBEsol, in our DFT code, with steps from PET-MAD (96 atoms): 103 s on 4 vCPUs (AMD EPYC).", "PBEsol relaxations and responses to fields and strains, for 1 phase, in our DFT code (96 atoms): 340 s on 8 vCPUs (AMD EPYC).", "the phases relaxed again in LDA, in our DFT code, with steps from PET-MAD (96 atoms): 109 s on 4 vCPUs (AMD EPYC).", "LDA relaxations and responses to fields and strains, for 1 phase, in our DFT code (96 atoms): 280 s on 8 vCPUs (AMD EPYC).", "HSE06 single points in our DFT code, with a search for lower electronic states (96 atoms): 12 s on one H200."]}